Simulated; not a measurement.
{"formula": "YZnPO", "space_group": "R-3m", "property": "Seebeck coefficient against doping and temperature", "of": {"carriers": "holes"}, "method": {"name": "Boltzmann equation at a constant relaxation time, on r²SCAN's bands with spin–orbit coupling", "program": "The DFT code and BoltzTraP2 26.3.1", "known_error": "In our only tests with gaps over 1 eV in r²SCAN, on three oxides and TiCoSb, whose gaps reach 2.2 eV, it fell short of all 14 measured coefficients, typically by a third. Our checks add no k-points between the lines that a note describes, so a value can occasionally be off by several times what they show, above all where many bands cross near an edge, as in a supercell."}, "notes": ["Each mass is that of one parabolic band with as many holes and the same conductivity or Seebeck coefficient.", "While one sign of carrier conducts, the coefficient depends on how the relaxation time changes with energy, and not on its length. The second set of values has scattering in proportion to the density of states, which in doped crystals missed measurements by more, nearly always falling short, and sometimes had the wrong sign.", "The highest power factor is sought among the dopings of 10¹⁷ to 10²¹ per cm³ that give the coefficient the carriers' own sign, and leave the Fermi level within 0.5 eV of the gap.", "Doping only moves the Fermi level in the static crystal's bands, which is crude at 10²¹ per cm³. Phonon drag and polarons are left out, and whether the crystal can be so doped or so heated isn't calculated.", "The remaining notes are on the crystal's structure and ground state.", "The gap in r²SCAN is typically 20 to 30% too narrow, by our tests."], "caution": "Some of these results are doubtful; see the notes after them.", "values": {"net_doping_per_cm3": [1e+18, 1e+19, 1e+20, 1e+21], "seebeck_coefficient_microvolt_per_K": {"300 K": [519, 325, 147, 23], "600 K": [603, 405, 210, 46], "900 K": [642, 444, 247, 68]}, "seebeck_coefficient_with_scattering_by_density_of_states_microvolt_per_K": {"300 K": [438, 251, 116, 17], "600 K": [562, 366, 186, 35], "900 K": [616, 418, 226, 52]}, "seebeck_coefficient_by_axis_microvolt_per_K": {"a": {"300 K": [521, 327, 149, 23], "600 K": [604, 406, 212, 46], "900 K": [643, 445, 248, 68]}, "c": {"300 K": [469, 273, 94, 15], "600 K": [546, 348, 158, 32], "900 K": [588, 393, 200, 54]}}, "conductivity_over_relaxation_time_1e18_per_ohm_m_s": {"300 K": [0.049, 0.49, 4.8, 41], "600 K": [0.047, 0.47, 4.7, 41], "900 K": [0.046, 0.46, 4.5, 40]}, "conductivity_over_relaxation_time_by_axis_1e18_per_ohm_m_s": {"a": {"300 K": [0.071, 0.71, 7.1, 61], "600 K": [0.07, 0.7, 6.9, 60], "900 K": [0.067, 0.67, 6.7, 59]}, "c": {"300 K": [0.0053, 0.05, 0.36, 1.2], "600 K": [0.0032, 0.032, 0.27, 1.2], "900 K": [0.0024, 0.024, 0.21, 1.2]}}, "undoped_seebeck_coefficient_microvolt_per_K": {"900 K": 155}, "undoped_seebeck_coefficient_with_scattering_by_density_of_states_microvolt_per_K": {"900 K": 640}, "undoped_seebeck_coefficient_by_axis_microvolt_per_K": {"a": {"900 K": 264}, "c": {"900 K": -881}}, "undoped_conductivity_over_relaxation_time_1e18_per_ohm_m_s": {"900 K": 0.0011}, "undoped_conductivity_over_relaxation_time_by_axis_1e18_per_ohm_m_s": {"a": {"900 K": 0.0015}, "c": {"900 K": 0.00031}}, "undoped_carriers_of_each_sign_per_cm3": {"900 K": 1.4e+16}, "fermi_level_below_the_valence_band_top_eV": {"300 K": [-0.08, -0.02, 0.06, 0.33], "600 K": [-0.23, -0.11, 0.03, 0.33], "900 K": [-0.39, -0.21, -0.02, 0.32]}, "conductivity_mass_in_electron_masses": {"300 K": [0.57, 0.57, 0.58, 0.68], "600 K": [0.59, 0.59, 0.6, 0.69], "900 K": [0.62, 0.62, 0.62, 0.71]}, "seebeck_mass_in_electron_masses": {"300 K": [1.2, 1.2, 1.3, 0.75], "600 K": [1.2, 1.2, 1.1, 0.77], "900 K": [1.1, 1.1, 1.0, 0.78]}, "highest_power_factor_over_relaxation_time_1e10_W_per_m_K2_s": {"300 K": 10, "600 K": 22, "900 K": 32}, "doping_at_that_power_factor_per_cm3": {"300 K": 1e+20, "600 K": 2e+20, "900 K": 3e+20}, "seebeck_coefficient_at_that_power_factor_microvolt_per_K": {"300 K": 145, "600 K": 164, "900 K": 170}, "gap_of_these_bands_eV": 1.55}, "structure": {"cell": {"a": 3.875, "c": 30.299}, "sites": [["Y", "6c", 0, 0, 0.1203], ["Zn", "6c", 0, 0, 0.3037], ["P", "6c", 0, 0, 0.3877], ["O", "6c", 0, 0, 0.1945]], "relaxed_in": "r²SCAN", "starting_structure": "a calculated one from the Materials Project"}, "ground_state": {"method": "r²SCAN", "program": "dft", "energy_above_hull_meV_per_atom": 0, "magnetic_order": "none"}, "notes_on_the_results": {"notes": ["The bands have a gap of 1.55 eV, against a gap of 1.56 eV without spin–orbit coupling.", "Within 0.3 eV of their top, the valence bands have maxima at the zone-boundary point k = (0, 0, 1.5) (one valley) and at the zone-boundary point k = (0, 0, 1.5) (one valley, 0.04 eV lower). Here k is in the reciprocal axes of the conventional cell. Valleys with a barrier of under 15 meV between them count as one. Where two bands cross, the interpolation can make the crossing look like a valley.", "The sums count the calculated bands' states within 1.2 eV of the band edges, with BoltzTraP2's limit on the Fermi function's argument (fd._FD_XMAX) set to 60. For the second set, our script finds the mean squared velocity at each energy in bins of 0.005 meV, on up to eight randomly shifted k-meshes.", "BoltzTraP2 interpolated the bands from 572 k-points that symmetry leaves distinct, and misses further points near the edges by about 1 meV. The crystal's lattice planes lie up to 10.1 Å apart, so each k-point near a band edge was put on a line of 12 across the zone, at right angles to those planes. As a check, the sums were repeated with lines of half as many, and with a Fourier series that is smoother from one line to the next, each time with other random shifts. That changes the given tables of Seebeck coefficients and conductivities by 1% or less, with a coefficient's size taken as at least 86 μV/K and at most 500.", "The undoped values hang on the gap, and the coefficient above all on the assumption that electrons and holes have the same relaxation time. At 900 K they hold only for a perfect crystal, since a real one's defects can outnumber so few carriers. At 300 and 600 K so few carriers cross the gap that they aren't given.", "The values without an axis are for grains of all orientations side by side. It can conduct under 5% as well along c as it does at best, so the coefficient there is of little use.", "The remaining notes are on the crystal's structure and ground state.", "Learned potentials relaxed some other structures of this formula and put them higher, and DFT didn't calculate them, so one may still be lower."]}, "run_times": {"this_property": ["r²SCAN+SOC single point with band energies, 3 runs (8 atoms, 100 k-points): from 10 s (bands at 49 k-points) to 18 s (bands at 163 k-points) on 16 vCPUs (AMD EPYC), summing to 38 s.", "r²SCAN+SOC single point with band energies, 2 runs (8 atoms, 100 k-points): 1.8 min (bands at 162 k-points) and 1.8 min (bands at 163 k-points) on 4 vCPUs (Intel Xeon).", "BoltzTraP2, band interpolation and Boltzmann transport, 3 runs (8 atoms, 8 bands): from 17 s (361 irreducible k-points) to 20 s (572 irreducible k-points) on 4 vCPUs (AMD EPYC), summing to 55 s.", "BoltzTraP2, band interpolation and search for valleys (8 atoms, 8 bands, 253 irreducible k-points): 3 s on 4 vCPUs (AMD EPYC).", "Together these used 28 vCPU-minutes."]}}